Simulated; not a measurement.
{"formula": "V6O7F5", "space_group": "P1", "property": "magnetic ordering temperature, exchange couplings and magnons", "method": {"name": "r²SCAN+U (U = 1 eV on V) fit to collinear orders' energies, with a classical Monte Carlo", "program": "The DFT code and UppASD 6.0.2", "known_error": "On oxides and fluorides with a U it was mostly too low, and came within a quarter of the measured ordering temperature for 7 of 9 in our first test but only 1 of 11 in a second, where it gave 0.1 to 2 times the measured one, and it was far too high for a ferromagnetic iodide."}, "notes": ["The Curie–Weiss temperature is much rougher than an ordering temperature, and can have the wrong sign where couplings compete.", "A coupling's neighbours are the number of such pairs that an atom of its first site has, on average.", "With a U the couplings and magnons may still be too strong. Classical spins order too low, which can hide that in the temperature.", "An element's sites are numbered as they come in the structure.", "The remaining notes are on the crystal's structure and ground state.", "In our tests on oxides, the gap in r²SCAN with a U missed measured ones by 0.5 eV on average, and was about as often too wide as too narrow.", "r²SCAN+U can choose the wrong magnetic order, or give one to a crystal that really has none."], "caution": "Some of these results are doubtful; see the notes after them.", "values": {"curie_temperature_K": 257, "mean_field_temperature_K": 399, "curie_weiss_temperature_K": 328, "model_keeps_the_order": true, "magnon_bandwidth_meV": 305, "spin_wave_stiffness_meV_Å2": 156, "exchange_stiffness_pJ_per_m": 3.6, "mean_spins_with_what_they_induce_μB": {"V1": 2.0, "V2": 2.0, "V3": 2.0, "V4": 2.0, "V5": 1.0, "V6": 2.0}, "chief_couplings": [{"pair": "V3–V5", "distance_Å": 2.96, "neighbours": 1, "J_meV": 25.3}, {"pair": "V3–V4", "distance_Å": 2.99, "neighbours": 1, "J_meV": 16.6}, {"pair": "V2–V6", "distance_Å": 3.01, "neighbours": 1, "J_meV": -3.2}, {"pair": "V1–V2", "distance_Å": 3.13, "neighbours": 1, "J_meV": -4.1}, {"pair": "V4–V5", "distance_Å": 3.18, "neighbours": 1, "J_meV": 11.0}, {"pair": "V4–V6", "distance_Å": 3.37, "neighbours": 1, "J_meV": 29.3}, {"pair": "V4–V6", "distance_Å": 3.44, "neighbours": 1, "J_meV": 19.0}, {"pair": "V5–V6", "distance_Å": 3.39, "neighbours": 1, "J_meV": 35.4}, {"pair": "V5–V6", "distance_Å": 3.79, "neighbours": 1, "J_meV": 4.9}, {"pair": "V2–V5", "distance_Å": 3.42, "neighbours": 1, "J_meV": 9.5}, {"pair": "V2–V5", "distance_Å": 3.51, "neighbours": 1, "J_meV": 9.9}, {"pair": "V2–V5", "distance_Å": 3.59, "neighbours": 1, "J_meV": 6.4}, {"pair": "V2–V5", "distance_Å": 3.92, "neighbours": 1, "J_meV": 4.3}, {"pair": "V1–V4", "distance_Å": 3.43, "neighbours": 1, "J_meV": 12.5}, {"pair": "V1–V4", "distance_Å": 3.5, "neighbours": 1, "J_meV": 11.9}, {"pair": "V3–V6", "distance_Å": 3.46, "neighbours": 1, "J_meV": 21.1}, {"pair": "V3–V6", "distance_Å": 3.77, "neighbours": 1, "J_meV": 4.1}, {"pair": "V1–V5", "distance_Å": 3.46, "neighbours": 1, "J_meV": 23.6}, {"pair": "V1–V5", "distance_Å": 3.91, "neighbours": 1, "J_meV": 3.6}, {"pair": "V1–V3", "distance_Å": 3.5, "neighbours": 1, "J_meV": 9.8}, {"pair": "V1–V3", "distance_Å": 3.69, "neighbours": 1, "J_meV": 7.7}, {"pair": "V2–V3", "distance_Å": 3.5, "neighbours": 1, "J_meV": 20.0}, {"pair": "V2–V4", "distance_Å": 3.5, "neighbours": 1, "J_meV": 18.9}, {"pair": "V2–V4", "distance_Å": 3.8, "neighbours": 1, "J_meV": -8.0}]}, "structure": {"cell": {"a": 4.614, "b": 5.535, "c": 7.618, "alpha": 86.2, "beta": 88.44, "gamma": 87.89}, "sites": [["V", "1a", 0, 0, 0], ["V", "1a", 0.0038, 0.6653, 0.3478], ["V", "1a", 0.495, 0.5061, 0.0131], ["V", "1a", 0.5327, 0.8396, 0.6882], ["V", "1a", 0.5538, 0.19, 0.3407], ["V", "1a", 0.9645, 0.3351, 0.6778], ["O", "1a", 0.3063, 0.4661, 0.243], ["O", "1a", 0.3099, 0.7999, 0.916], ["O", "1a", 0.6988, 0.8774, 0.4433], ["O", "1a", 0.7078, 0.5324, 0.7874], ["O", "1a", 0.7117, 0.2071, 0.1143], ["O", "1a", 0.8025, 0.3737, 0.444], ["O", "1a", 0.811, 0.0382, 0.7779], ["F", "1a", 0.2048, 0.6336, 0.5827], ["F", "1a", 0.2068, 0.2979, 0.9012], ["F", "1a", 0.2049, 0.9714, 0.2467], ["F", "1a", 0.3082, 0.1449, 0.5742], ["F", "1a", 0.8071, 0.7051, 0.1142]], "relaxed_in": "r²SCAN+U (U = 1 eV on V)", "starting_structure": "a calculated one from the Materials Project"}, "ground_state": {"method": "r²SCAN+U", "program": "dft", "energy_above_hull_meV_per_atom": 27, "magnetic_order": "ferromagnetic"}, "notes_on_the_results": {"notes": ["The couplings are from the energies of collinear orders, with the relaxed crystal held. 53 runs were made, in cells of up to 36 atoms, of which 16 are left out, for moments that changed their sizes or directions. The k-meshes have 48 to 96 points.", "They are fitted to E = −Σ J e·e over pairs of unit vectors, so a positive J favours parallel spins. There are 30 couplings, out to 3.9 Å, which take in those of longer bonds. Of the couplings, 6 are too small to tell from none, and taken as none. The fit misses the energies by 0.65 meV per spin, where those energies span 62 meV per spin. So large a misfit could hide weak couplings that matter, so the results are rough.", "All of one atom's couplings add up to: V1 +65.1, V2 +53.9, V3 +105, V4 +111, V5 +134, V6 +111 meV.", "In the model this order is stable against every small turn, so no spiral, canting or other order lies lower.", "The magnons are from linear spin-wave theory without anisotropy. Their stiffness is the geometric mean of three principal values that run from 86 to 280 meV Å².", "With the same couplings, quantum spins that all had one S would have mean-field and Curie–Weiss temperatures (S + 1)/S times as large as these classical ones. But the model's moments differ in size, and if the real spins do too, no such factor holds."]}, "run_times": {"this_property": ["r²SCAN+U single point, 53 runs (spin-polarised): from 20 s (18 atoms, 96 k-points) to 48 s (36 atoms, 48 k-points) on 16 vCPUs (AMD EPYC), summing to 30 min.", "UppASD, classical Heisenberg Monte Carlo temperature scan with the model's ground state and spin waves (6 spins and 24 couplings per cell, supercells of some thousands of spins): 21 s on 16 vCPUs (AMD EPYC).", "Together these used 8.2 vCPU-hours."]}}